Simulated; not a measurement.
{"formula": "CeB4O6(OH)2Cl", "space_group": "Cc", "property": "electronic permittivity and Born charges", "method": {"name": "HSE06 perturbation theory, with the ions held, on the structure from r²SCAN+U (U = 1 eV on Ce), in its magnetic order", "program": "dft", "known_error": "In our tests of HSE06 on 15 magnetic insulators, beside four in which it gave no value or didn't finish, the electronic permittivity was typically 6% from the measured one, and no crystal's mean error was much over 10%, except in two compounds of Eu, whose values were 20 and 51% too high, but no tested crystal was molecular or hydrogen-bonded."}, "notes": ["The indices and the reflectance, at normal incidence, hold well below the gap and above the vibrations, and the polarisability is by Clausius and Mossotti's relation. A single permittivity is a mean over directions, and the single index and the reflectance follow from the mean electronic permittivity. The principal indices are listed lowest first, and the birefringence is their spread.", "Tensors have x along a and y in the plane of a and b, and a Born tensor is that of the atom at its site's listed position, with a row for each direction of the field. An element's sites are numbered in the structure's order.", "The structure's stability wasn't tested in HSE06.", "The remaining notes are on the crystal's structure and ground state.", "In our tests on UO₂, CeO₂ and CeF₃, the gap in r²SCAN+U was about 1 to 3 eV too narrow (against the measured gaps in Chen and Kaltsoyannis, J. Phys. Chem. C 126, 11426, 2022; Lukens et al., Chemical Science, 2023; and Itoh et al., Journal of Luminescence, 2009).", "r²SCAN+U can choose the wrong magnetic order, or give one to a crystal that really has none."], "caution": "The crystal's structure or ground state is in some doubt; see the notes after the results.", "values": {"electronic_permittivity": 2.83, "refractive_index": 1.68, "principal_refractive_indices": [1.66, 1.691, 1.699], "birefringence": 0.039, "reflectance_below_the_gap": 0.065, "electronic_polarisability_Å3_per_formula_unit": 15.6, "electronic_permittivity_tensor": [[2.88, 0, 0.04], [0, 2.86, 0], [0.04, 0, 2.77]], "born_charges_e": [{"site": "Ce", "mean": 4.11, "tensor": [[3.97, 0.1, -0.01], [-0.03, 4.01, 0], [0.08, 0.07, 4.37]]}, {"site": "H1", "mean": 0.51, "tensor": [[0.46, 0.21, 0.01], [0.21, 0.72, 0.1], [0.01, 0.03, 0.36]]}, {"site": "H2", "mean": 0.52, "tensor": [[0.79, 0.11, 0.04], [0.07, 0.36, 0.03], [-0.03, 0.01, 0.42]]}, {"site": "B1", "mean": 2.43, "tensor": [[2.64, 0.22, 0.1], [-0.02, 2.27, -0.05], [-0.06, 0.12, 2.38]]}, {"site": "B2", "mean": 2.21, "tensor": [[2.53, -0.16, -0.12], [0.11, 2.86, 0.36], [-0.15, 0.11, 1.22]]}, {"site": "B3", "mean": 2.49, "tensor": [[2.42, 0.12, -0.01], [0.13, 2.56, -0.04], [-0.14, 0.25, 2.51]]}, {"site": "B4", "mean": 2.32, "tensor": [[3.05, 0.04, 0.22], [-0.2, 3.1, -0.21], [0.27, -0.15, 0.81]]}, {"site": "O1", "mean": -1.75, "tensor": [[-2.25, -0.18, 0.2], [-0.1, -1.9, 0.32], [0.33, 0.21, -1.1]]}, {"site": "O2", "mean": -1.45, "tensor": [[-0.93, -0.17, -0.04], [-0.07, -1.32, 0.08], [0.04, 0.13, -2.09]]}, {"site": "O3", "mean": -1.76, "tensor": [[-2.18, 0.14, -0.34], [0.22, -1.86, -0.09], [-0.25, -0.08, -1.24]]}, {"site": "O4", "mean": -1.69, "tensor": [[-2.7, -0.38, -0.02], [-0.36, -1.7, 0.13], [-0.08, 0.07, -0.69]]}, {"site": "O5", "mean": -1.74, "tensor": [[-1.65, 0.01, 0.21], [-0.04, -2.36, -0.32], [0.26, -0.37, -1.2]]}, {"site": "O6", "mean": -1.47, "tensor": [[-1.34, -0.22, 0.23], [-0.19, -0.95, 0.01], [0.31, 0, -2.13]]}, {"site": "O7", "mean": -1.77, "tensor": [[-1.66, 0.3, 0.14], [0.41, -2.61, 0.36], [0.11, 0.32, -1.04]]}, {"site": "O8", "mean": -1.74, "tensor": [[-2.01, 0.51, -0.39], [0.49, -2.26, -0.11], [-0.38, -0.08, -0.94]]}, {"site": "Cl", "mean": -1.23, "tensor": [[-1.14, -0.27, -0.24], [-0.31, -0.91, -0.07], [-0.32, -0.07, -1.63]]}]}, "structure": {"cell": {"a": 6.514, "b": 11.227, "c": 9.753, "beta": 105.06}, "sites": [["Ce", "4a", 0, 0.2058, 0], ["H", "4a", 0.0647, -0.008, 0.1945], ["H", "4a", 0.198, 0.2072, 0.657], ["B", "4a", 0.1538, 0.0955, 0.3708], ["B", "4a", 0.3134, 0.4459, 0.9194], ["B", "4a", 0.3996, 0.2435, 0.8476], ["B", "4a", 0.4702, 0.0333, 0.9374], ["O", "4a", 0.0162, 0.0161, 0.4306], ["O", "4a", 0.1102, 0.0736, 0.2161], ["O", "4a", 0.1159, 0.2179, 0.3995], ["O", "4a", 0.1872, 0.4631, 0.4506], ["O", "4a", 0.2457, 0.3346, 0.8773], ["O", "4a", 0.3487, 0.2233, 0.6936], ["O", "4a", 0.3534, 0.1352, 0.9205], ["O", "4a", 0.3786, 0.0748, 0.442], ["Cl", "4a", 0.3639, 0.3243, 0.193]], "relaxed_in": "r²SCAN+U (U = 1 eV on Ce)", "starting_structure": "a measured one from the Crystallography Open Database"}, "ground_state": {"method": "r²SCAN+U", "program": "dft", "energy_above_hull_meV_per_atom": 0, "magnetic_order": "ferromagnetic", "kind_of_order_is_decided_in_this_method": false}, "notes_on_the_results": {"notes": ["The remaining notes are on the crystal's structure and ground state.", "The magnetic order is undecided, since the lowest states are too close to rank with confidence."]}, "run_times": {"this_property": ["HSE06 single point (32 atoms, 12 k-points, spin-polarised): 16 min on 16 vCPUs (Intel Xeon).", "HSE06 DFPT permittivity and Born charges with their ground state (32 atoms, 12 k-points, spin-polarised): 34 min on 32 vCPUs (Intel Xeon).", "Together these used 22 vCPU-hours."]}}